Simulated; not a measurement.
{"formula": "SrTiO3", "space_group": "Pm-3m", "property": "a dopant's or impurity's charge states, levels and formation energy", "of": {"defect": "Ta on Ti's site"}, "series": ["Guests on Ti's site in SrTiO3 (Pm-3m)", "Ta on Ti's site in different crystals"], "results": {"r²SCAN": {"method": {"name": "r²SCAN supercell at one k-point, searched from several starting structures in PBEsol, corrected for its size, and set against HSE06's band edges, with the energies of the states that are stable or nearly so from a larger supercell of 130 atoms", "program": "VASP 6.6.1 for the supercells and the alignment of the band edges, and our DFT code for the host's permittivities, gap in HSE06 and competing phases, with our own scripts for the search, the relaxations and the size correction", "known_error": "As it's run here, against 33 measured levels of 4d and 5d metals on a site (21 in Si or Ge), this method was 0.18 eV off on average, or 14% of the gap (35% at worst), and mostly too high, where guessing mid-gap is 26% off. Any that it didn't find in the gap (5) count as at its edge. That passed our mark. As it's run here, 16 levels of single donors were 0.12 eV from measured ones on average, or 39% of their mean depth. It gave no value for 4 more, which may be the harder ones. The tests of the method as it's run here weren't blind: the calculation, and our rules for which values count, were refined after results on those cases had been seen, though nothing was fitted to them. With earlier builds and no larger supercell, a blind test missed our pass mark on 20 donors, whose depths were 0.15 eV from measured ones on average (75% of the mean depth). Formation energies were checked only for 8 interstitial 3d metals in Si, and were 0.43 eV (16%) from measured ones on average, and mostly too low.", "formation_energies": "They are VASP's, all lowered by 0.03 eV, which is our DFT code's difference from it on single points at a charge of +1, each with its own elements. That is because VASP's PAW files here are lighter."}, "values": {"host_band_gap_in_HSE06_eV": 3.33, "stable_charges": [1, 0], "further_charges_may_be_stable": true, "transition_levels": [{"charges": "+1/0", "rests_on": "a hydrogen-like model with r²SCAN's band mass", "above_valence_band_eV": 3.33, "below_conduction_band_eV": 0.0, "kind": "shallow donor"}], "formation_energy_with_fermi_level_at_valence_band_top_eV": {"+1": -3.37, "0": -0.04}, "formation_energy_with_fermi_level_in_mid_gap_eV": -1.7, "growth_for_these_energies": {"favours_the_defect": "most", "chemical_potentials_from_elements_at_0_K_eV": {"Ta": 0.0, "Ti": -0.94}, "in_equilibrium_with": ["solid Sr₃Ti₂TaO₉ (structure by analogy)"]}}, "bader_charges": {"method": "Bader's partition of r²SCAN's density in our DFT code, on VASP's structures and spins, in units of e. They are usually much smaller than formal charges.", "by_the_cell's_charge": {"+1": {"guest": 2.99, "atom_that_it_replaces": 2.34, "nearest_neighbours": [{"element": "O", "count": 6, "mean_charge": -1.34, "in_the_perfect_crystal": -1.32}]}}}, "second_code": {"method": "Our DFT code repeated the stable states in r²SCAN as single points on VASP's structures and spins, with its own PAW files and its own energies of the elements. It then searched each for a lower electronic state, with the spin free and the atoms held. The structures, the band edges, any change in a larger supercell and any hydrogen-like estimate are taken from the first calculation, so those aren't checked.", "formation_energy_from_the_elements_in_mid_gap": {"VASP_eV": -0.73, "dft_eV": -0.76, "difference_as_percent": -4.4}, "search_by_charge": {"+1": "It found no state more than 0.05 eV lower."}}}, "HSE06": {"method": {"name": "HSE06 supercell at one k-point, with the atoms relaxed from where r²SCAN left them after a search in PBEsol, and corrected for its size, with r²SCAN's changes of energy in a larger supercell of 130 atoms", "program": "Our DFT code, after the semilocal runs in VASP 6.6.1, with our own scripts for the search, the relaxations and the size correction", "known_error": "As it's run here, against 33 measured levels of 4d and 5d metals on a site (21 in Si or Ge), this method was 0.12 eV off on average, or 10% of the gap (32% at worst), and mostly too high, where guessing mid-gap is 26% off. Any that it didn't find in the gap (6) count as at its edge. That passed our mark. As it's run here, 19 levels of single donors were 0.10 eV from measured ones on average, or 32% of their mean depth. It gave no value for 1 more, which may be the harder ones. The tests of the method as it's run here weren't blind: the calculation, and our rules for which values count, were refined after results on those cases had been seen, though nothing was fitted to them. With an earlier build of VASP, no larger supercell and the atoms held, a blind test missed our pass mark on 20 donors, whose depths were 0.13 eV from measured ones on average (59% of the mean depth)."}, "values": {"host_band_gap_eV": 3.33, "stable_charges": [1, 0], "further_charges_may_be_stable": true, "transition_levels": [{"charges": "+1/0", "rests_on": "a hydrogen-like model with r²SCAN's band mass", "above_valence_band_eV": 3.33, "below_conduction_band_eV": 0.0, "kind": "shallow donor"}]}}, "DD-RSH-CAM": {"method": {"name": "DD-RSH-CAM supercell at one k-point, with the atoms relaxed from where r²SCAN left them after a search in PBEsol, and corrected for its size, with r²SCAN's changes of energy in a larger supercell of 130 atoms", "program": "Our DFT code, after the semilocal runs in VASP 6.6.1, with our own scripts for the search, the relaxations and the size correction", "known_error": "As it's run here, against 31 measured levels of 4d and 5d metals on a site (21 in Si or Ge), this method was 0.17 eV off on average, or 13% of the gap (32% at worst), and mostly too high, where guessing mid-gap is 25% off. Any that it didn't find in the gap (6) count as at its edge. That passed our mark. It gave no value for 2 more. As it's run here, 20 levels of single donors were 0.15 eV from measured ones on average, or 50% of their mean depth, and mostly too deep. The tests of the method as it's run here weren't blind: the calculation, and our rules for which values count, were refined after results on those cases had been seen, though nothing was fitted to them. With an earlier build of VASP, no larger supercell and the atoms held, a blind test missed our pass mark on 17 donors, whose depths were 0.19 eV from measured ones on average (79% of the mean depth)."}, "values": {"host_band_gap_eV": 4.27, "stable_charges": [1, 0], "further_charges_may_be_stable": true, "transition_levels": [{"charges": "+1/0", "rests_on": "a hydrogen-like model with r²SCAN's band mass", "above_valence_band_eV": 4.27, "below_conduction_band_eV": 0.0, "kind": "shallow donor"}]}}}, "agreement": "The functionals r²SCAN, HSE06 and DD-RSH-CAM agree that this defect can turn positive (a donor level), and that it is stable at a charge of +1 and 0. A level counts here however deep it is, and needn't dope the crystal. Further charges may be stable in each. The one level that can be compared is (+1/0): r²SCAN, HSE06 and DD-RSH-CAM make it shallow by the same hydrogen-like model, and differ by under 1% of the gap. These results aren't independent: the hybrids start from r²SCAN's structures and spins, or from each other's, and try no other charge, and r²SCAN takes HSE06's band edges.", "formation_energy_from_the_elements_in_mid_gap": {"about": "The guest comes from its element at 0 K, and any atom that it replaces returns to its own, so no compound limits their chemical potentials. The Fermi level is in the middle of HSE06's gap, and each method has its own lowest charge there. The elements have r²SCAN's structures and magnetic orders in each method, but for weak moments and moves worth under 0.05 eV, and any change that r²SCAN found in a larger supercell is added in each. Unless it's noted otherwise, the r²SCAN and rev-vdW-DF2 values are VASP's, shifted by our DFT code's difference from it on single points in r²SCAN. The HSE06 value comes from the same code and supercells as its levels, with no dispersion forces. The rev-vdW-DF2 value comes from single points in VASP on r²SCAN's structures and spins, at each charge within 0.5 eV of the lowest in r²SCAN. HSE06's and rev-vdW-DF2's formation energies haven't been checked against measurements. HSE06's value rests on elemental Ta and Ti, and a hybrid is poorly suited to a metal with partly filled d bands.", "r²SCAN": {"program": "VASP, shifted towards our DFT code", "charge": 1, "energy_eV": -0.76}, "HSE06": {"program": "our DFT code", "charge": 1, "energy_eV": -0.81, "by_charge_with_fermi_level_at_valence_band_top_eV": {"+1": -2.47}}, "rev-vdW-DF2": {"program": "VASP, shifted towards our DFT code", "charge": 1, "energy_eV": -0.59}, "agreement": {"on_the_sign": "they agree", "spread_eV": 0.22, "spread_as_percent_of_the_mean_size": 31}}, "explaining_quantities": {"about": "These are for the first supercell, and the charges that came out stable, except those whose energy is only an estimate. Each functional relaxes from the last one's structure, and stops once it's predicted to gain under 8 meV more (16 in r²SCAN, after its first step), so distances may be a few hundredths of an Å off its own minimum, or still the last one's. One k-point can split bonds that should be equal, by as much as 6% for a soft centre in a narrow gap, and so a splitting of that size doesn't show a real distortion. A guest's move off its site may be false too. Orbitals are Kohn–Sham ones at the supercell's one k-point, which misses the band edges, and count from that functional's own valence-band top with no correction for the cell's charge, so they aren't transition levels. The nearest atoms needn't all be bonded.", "host_band_edges_on_r²SCAN's_structure_with_the_mean_potentials_aligned": {"r²SCAN": {"valence_band_top_eV": 0.0, "conduction_band_bottom_eV": 2.24}, "HSE06": {"valence_band_top_eV": -0.7, "conduction_band_bottom_eV": 2.63}}, "r²SCAN": {"moments_and_shares": "within VASP's atomic spheres", "nearest_atoms_of_the_replaced_atom_Å": {"O": [1.95, 1.95, 1.95, 1.95, 1.95, 1.95]}, "by_charge": {"+1": {"no_atom_moved_in_this_functional": true, "nearest_atoms_Å": {"O": [1.97, 1.97, 1.97, 1.97, 1.97, 1.97]}, "guest_off_its_site_Å": 0.0, "largest_move_of_a_host_atom_Å": 0.05, "the_cell's_moment_μB": 0, "highest_filled_orbital": {"eV": -0.19, "percent_on_the_guest": 0}, "lowest_empty_orbital": {"eV": 2.65, "percent_on_the_guest": 3}}}}, "HSE06": {"moments_and_shares": "Hirshfeld's and Voronoi's, in our DFT code", "nearest_atoms_of_the_replaced_atom_Å": {"O": [1.95, 1.95, 1.95, 1.95, 1.95, 1.95]}, "by_charge": {"+1": {"nearest_atoms_Å": {"O": [1.96, 1.96, 1.96, 1.96, 1.96, 1.96]}, "guest_off_its_site_Å": 0.0, "largest_move_of_a_host_atom_Å": 0.06, "the_cell's_moment_μB": 0, "highest_filled_orbital": {"eV": -0.18, "percent_on_the_guest": 0}, "lowest_empty_orbital": {"eV": 3.8, "percent_on_the_guest": 2}}}}, "DD-RSH-CAM": {"moments_and_shares": "Hirshfeld's and Voronoi's, in our DFT code", "nearest_atoms_of_the_replaced_atom_Å": {"O": [1.95, 1.95, 1.95, 1.95, 1.95, 1.95]}, "by_charge": {"+1": {"nearest_atoms_Å": {"O": [1.96, 1.96, 1.96, 1.96, 1.97, 1.97]}, "guest_off_its_site_Å": 0.0, "largest_move_of_a_host_atom_Å": 0.05, "the_cell's_moment_μB": 0, "highest_filled_orbital": {"eV": -0.2, "percent_on_the_guest": 0}, "lowest_empty_orbital": {"eV": 4.72, "percent_on_the_guest": 3}}}}}, "structure": {"host": {"relaxed_in": "r²SCAN", "relaxed_by": "our DFT code", "cell": {"a": 3.907}, "sites": [["Sr", "1a", 0, 0, 0], ["Ti", "1b", 0.5, 0.5, 0.5], ["O", "3c", 0, 0.5, 0.5]], "starting_structure": "a measured one from the Crystallography Open Database"}, "defect_in_r²SCAN": {"supercell_vectors_Å": [[3.907, 7.813, 3.907], [3.907, 3.907, -7.813], [-3.907, 7.813, -3.907]], "the_16_nearest_atoms_from_the_guest_by_charge_Å": {"+1": [["O", 0.01, -1.97, 0.0], ["O", -1.97, 0.0, -0.01], ["O", 0.0, 0.0, -1.97], ["O", 0.0, 0.0, 1.97], ["O", 0.0, 1.97, 0.0], ["O", 1.97, 0.01, 0.01], ["Sr", -1.98, -1.97, -1.98], ["Sr", -1.98, 1.98, -1.98], ["Sr", 1.98, 1.97, 1.98], ["Sr", 1.98, -1.98, 1.98], ["Sr", 1.99, -1.98, -1.98], ["Sr", 1.98, 1.98, -1.99], ["Sr", -1.98, 1.98, 1.98], ["Sr", -1.98, -1.98, 1.99], ["Ti", -0.01, 3.94, -0.01], ["Ti", 0.01, -3.94, 0.01]]}}}, "notes": {"on all the methods": ["The perfect crystal gains by a distortion that a defect or a carrier set off in another calculation, so it is probably unstable at 0 K. These numbers count from the undistorted form, and a state whose cell has taken up that distortion comes out too low.", "Charges from +1 to −1 were calculated, in a supercell of 60 atoms whose images lie 9.6 Å apart. There, at one mean-value k-point, away from Γ, VASP relaxed 21 defect structures with PBEsol, and then, with r²SCAN, the best at each charge that the defect held. A relaxation stops, often at its first step in the second functional, once it is predicted to gain under 4 meV more in the first or 8 meV in the second (16 after its first step), and that gain is counted. One that runs out of steps may have up to 50 meV left. The size correction (after Kumagai and Oba) uses a static permittivity taken as over 200. In our DFT code's perturbation theory with r²SCAN a polar vibration is imaginary, at 91i cm⁻¹, so the crystal has no static permittivity of its own, and that vibration is taken as real and very soft. Of the structures in PBEsol, 12 began from random distortions, at a charge of +1. Where PBEsol left other forms near the best there, the lowest few were relaxed in r²SCAN too. That stage found no clearly lower state that is counted. Since the first supercell's size can decide between close structures, one more of them, at a charge of +1, was relaxed in r²SCAN in a larger one too. No clearly lower state came of that.", "Only the nearest neighbours are listed, so longer bonds may be left out.", "Every value leaves out spin–orbit coupling, which in r²SCAN narrows the host's gap by 0.02 eV (1%). It is strong in the 5d shell of Ta, so any level or spin that involves that shell is less sure.", "The host was relaxed with its symmetry kept. On a coarser k-mesh that both codes took, VASP's gap with the supercell's PAW files differs from our DFT code's in HSE06 by −0.077 eV (−2.3%), and in DD-RSH-CAM by −0.089 eV (−2.1%). The conduction-band bottom is set by our DFT code's gap, so depths below it from VASP's cells would change by as much against VASP's own.", "DD-RSH-CAM's share of exact exchange comes from the electronic permittivity in r²SCAN, and wasn't made self-consistent. Fitted to the screening in the random-phase approximation on r²SCAN's bands, its inverse range is 1.43 Å⁻¹.", "The search can still miss a lower structure. In 91 settled defects of a random sample, twelve further random starting structures at each charge that they held lowered the least energy at some Fermi level by over 0.1 eV in 11, in r²SCAN's first supercell. The median of those falls was 0.4 eV (17% of the gap), and the largest 1.9 eV. Counting unstable charges too, 27 of 424 states fell by over 0.1 eV. This record's values include no such further random structures.", "To scale any error here, 0.1 eV is 3% of this crystal's gap in HSE06. The tests and other runs of ours that the methods' notes cite mostly used earlier builds of the programs."], "on r²SCAN": ["Aligned by the mean electrostatic potential, HSE06's valence-band top lies 0.70 eV below r²SCAN's, and its conduction-band bottom 0.39 eV above r²SCAN's, whose gap is 2.24 eV with the supercell's settings. Unless it is said below, a deep level stays put while those edges move, so its depth changes by that edge's shift.", "With r²SCAN, VASP also relaxed the states that are stable or nearly so in a larger supercell, of 130 atoms whose images lie 12.4 Å apart, and corrected them likewise. That changed their energies by 0.00 eV at +1. The results include those changes, while the structures are the first cell's. Any other charge takes the change of the nearest one that was repeated. Counting from the valence-band top, the first cell alone gave (+1/0) shallow, under 0.01 eV from the conduction-band bottom by a hydrogen-like model.", "The level (+1/0) is shallow: no deeper state of its electron was found by a search that began in PBEsol, and a hydrogen-like model with a calculated band mass of 0.89 free-electron masses binds it by under 0.01 eV.", "At a charge of +1, it has 6 O at 1.97 Å, where Ti had 6 O at 1.95 Å.", "Where Ta has a partly filled d or f shell, its levels are less sure, since r²SCAN misplaces such a shell. At a charge of −1 the extra electrons spread widely from each of the search's usual starting structures that settled in PBEsol, whose conduction band lies too low. So three distorted starting structures were relaxed again at a k-point where that band lies 0.10 eV higher. None gave a settled structure with those electrons localised in the gap. A DX centre isn't ruled out.", "O₂ is taken as no richer than at 1000 K and 1 bar, and all else is at 0 K. When neutral it costs about nothing, so it mixes freely with the host.", "In such a compound of Ti, HSE06's gap may be too wide as well as too narrow, and the levels' depths err with it. The edges' error also passes into the formation energies of charged states, and of those with a shallow or localised carrier.", "The chemical potentials rest on energies at 0 K in r²SCAN, by our DFT code, of the elements, the host and any competing phases, each relaxed within its symmetry and searched for lower magnetic states in small cells. Those phases were picked from lists of known and predicted crystals by earlier calculations and learned potentials' estimates, so one may have been missed. Unmeasured cells that seem to be only the host with a little of the guest weren't counted.", "The formation energy depends only on the difference between the two chemical potentials, and other pairs may give the same.", "The potentials depend on a compound of which our lists have no measured structure. If it isn't really so stable, the defect would usually cost less."], "on HSE06": ["Our DFT code then relaxed the perfect cell and two of the defect's structures in HSE06, on the same lattice. The perfect cell's atoms hardly moved. The valence-band top is the perfect cell's highest level, moved by HSE06's step from its k-point to the true top, and the gap of 3.3 eV is HSE06's by our DFT code.", "At each structure's end our DFT code searched for a lower electronic state, with the net spin free. The atoms were held in that search, so it can miss a state that is lower only once they have moved. For the states that count it found none more than 0.03 eV lower.", "With r²SCAN, VASP also relaxed the states that are stable or nearly so in a larger supercell, of 130 atoms whose images lie 12.4 Å apart, and corrected them likewise. That changed their energies by 0.00 eV at +1. HSE06 wasn't run in that cell, and its energies at those charges are given the same changes. Any other charge takes the change of the nearest one that was repeated.", "As the Fermi level rises through the gap, the defect's charge goes from +1 to 0. (+1/0) is shallow: no deeper state of its electron was found, and a hydrogen-like model with a calculated band mass of 0.89 free-electron masses binds it by under 0.01 eV. No negative state was found to be stable in the gap.", "Counting from the valence-band top, the study from r²SCAN's energies, in the same gap, has (+1/0) shallow, under 0.01 eV from the conduction-band bottom by a hydrogen-like model.", "At a charge of +1, it has 6 O at 1.96 Å, where Ti had 6 O at 1.95 Å.", "In HSE06 some of the charge is in a band at a charge of 0, so that state is left out.", "The defect's own relaxation in HSE06 gained 0.01 eV at +1.", "Where Ta has a partly filled d or f shell, its levels are less sure, since its starting structures and spins come from semilocal functionals, and a hybrid too can misplace such a shell. At a charge of −1 the extra electrons spread widely from each of the search's usual starting structures that settled in PBEsol, whose conduction band lies too low. So three distorted starting structures were relaxed again at a k-point where that band lies 0.10 eV higher. None gave a settled structure with those electrons localised in the gap. A DX centre isn't ruled out.", "These further numbers aren't settled. A state at a charge of 0 isn't counted, since some of the charge is in a band. If it is counted, then by HSE06's own states, at +1 and 0, (+1/0) lies 0.29 eV inside the conduction band. The energy of so spread an electron depends on the cell. At its one k-point, the perfect crystal's lowest empty level lies 0.43 eV above the conduction-band bottom, and the electron gains up to 0.18 eV by exchange with itself.", "A shallow level's depth isn't the hybrid's own, since the model takes the mass and permittivity that the study in r²SCAN used. In such a compound of Ti, HSE06's gap may be too wide as well as too narrow, and the levels' depths err with it."], "on DD-RSH-CAM": ["Our DFT code then relaxed the perfect cell and two of the defect's structures in DD-RSH-CAM, on the same lattice. The perfect cell's atoms hardly moved. The valence-band top is the perfect cell's highest level, moved by DD-RSH-CAM's step from its k-point to the true top, and the gap of 4.3 eV is DD-RSH-CAM's by our DFT code. DD-RSH-CAM's share of exact exchange falls from 100% at short range to 18% at long range, which is the inverse of the crystal's electronic permittivity, and is half way between at 0.3 Å. Where a band edge is made of d levels whose shell isn't full, DD-RSH-CAM's gap can be far too wide: by 1 to 3 eV in the monoxides from MnO to NiO (Liu et al., 2020, J. Phys.: Condens. Matter 32, 015502). In our tests it is 0.7 eV too wide in TiO₂, whose shell is empty, and in LiCoO₂, whose cobalt has no moment, it is 6.5 eV where HSE06 gives 4.2.", "At each structure's end our DFT code searched for a lower electronic state, with the net spin free. The atoms were held in that search, so it can miss a state that is lower only once they have moved. For the states that count it found none more than 0.03 eV lower.", "With r²SCAN, VASP also relaxed the states that are stable or nearly so in a larger supercell, of 130 atoms whose images lie 12.4 Å apart, and corrected them likewise. That changed their energies by 0.00 eV at +1. DD-RSH-CAM wasn't run in that cell, and its energies at those charges are given the same changes. Any other charge takes the change of the nearest one that was repeated.", "As the Fermi level rises through the gap, the defect's charge goes from +1 to 0. (+1/0) is shallow: no deeper state of its electron was found, and a hydrogen-like model with a calculated band mass of 0.89 free-electron masses binds it by under 0.01 eV. No negative state was found to be stable in the gap.", "Counting from the valence-band top, the study from r²SCAN's energies, in HSE06's gap of 3.3 eV, has (+1/0) shallow, under 0.01 eV from the conduction-band bottom by a hydrogen-like model.", "At a charge of +1, it has 6 O at 1.96 Å, where Ti had 6 O at 1.95 Å.", "In DD-RSH-CAM some of the charge is in a band at a charge of 0, so that state is left out.", "The defect's own relaxation in DD-RSH-CAM gained 0.01 eV at +1.", "Where Ta has a partly filled d or f shell, its levels are less sure, since its starting structures and spins come from semilocal functionals, and a hybrid too can misplace such a shell. At a charge of −1 the extra electrons spread widely from each of the search's usual starting structures that settled in PBEsol, whose conduction band lies too low. So three distorted starting structures were relaxed again at a k-point where that band lies 0.10 eV higher. None gave a settled structure with those electrons localised in the gap. A DX centre isn't ruled out.", "These further numbers aren't settled. A state at a charge of 0 isn't counted, since some of the charge is in a band. If it is counted, then by DD-RSH-CAM's own states, at +1 and 0, (+1/0) lies 0.03 eV inside the conduction band. The energy of so spread an electron depends on the cell. At its one k-point, the perfect crystal's lowest empty level lies 0.44 eV above the conduction-band bottom, and the electron gains up to 0.36 eV by exchange with itself.", "A shallow level's depth isn't the hybrid's own, since the model takes the mass and permittivity that the study in r²SCAN used."]}, "run_times": ["HSE06 single point, with a search for lower states, in our DFT code (60 atoms): 207 s on 8 vCPUs (AMD EPYC).", "HSE06 relaxation, with a search for lower states, in our DFT code, 3 runs (60 atoms): 83 to 1,156 s each on 8 vCPUs (AMD EPYC, Intel Xeon).", "HSE06 band edges of the host in our DFT code (5 atoms): 6 s on 16 vCPUs (AMD EPYC).", "DD-RSH-CAM single point, with a search for lower states, in our DFT code (60 atoms): 386 s on 8 vCPUs (AMD EPYC).", "DD-RSH-CAM relaxation, with a search for lower states, in our DFT code, 3 runs (60 atoms): 120 to 1,308 s each on 8 vCPUs (AMD EPYC).", "DD-RSH-CAM band edges of the host in our DFT code (5 atoms): 7 s on 16 vCPUs (AMD EPYC).", "HSE06 single point of a reference in our DFT code, 2 runs (1 to 2 atoms): 27 to 37 s each on 8 vCPUs (AMD EPYC).", "r²SCAN single point, with a search for lower states, in our DFT code, 2 runs (60 atoms): 43 to 44 s each on 8 vCPUs (AMD EPYC).", "r²SCAN single point of a reference in our DFT code, 2 runs (1 to 2 atoms): 4 to 6 s each on 8 vCPUs (AMD EPYC)."]}